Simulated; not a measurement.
{"formula": "Ru4ZnP2", "space_group": "Pnma", "property": "band gap", "method": {"name": "HSE06, without phonons or spin–orbit coupling", "program": "dft", "known_error": "In our tests HSE06 closed several narrow gaps, of up to 0.3 eV, and an optical one of 0.75 eV. A zero can also be false where the real crystal has a lower symmetry."}, "values": {"band_gap_eV": 0.0}, "structure": {"cell": {"a": 16.379, "b": 3.823, "c": 5.956}, "sites": [["Ru", "4c", 0.0416, 0.25, 0.1337], ["Ru", "4c", 0.1761, 0.25, 0.7522], ["Ru", "4c", 0.1924, 0.25, 0.301], ["Ru", "4c", 0.4314, 0.25, 0.0259], ["Zn", "4c", 0.357, 0.25, 0.5303], ["P", "4c", 0.0341, 0.25, 0.7505], ["P", "4c", 0.287, 0.25, 0.0188]], "relaxed_in": "r²SCAN", "starting_structure": "a calculated one from the Alexandria database"}, "ground_state": {"method": "r²SCAN", "program": "dft", "energy_above_hull_meV_per_atom": 0, "band_gap_eV": 0.0, "magnetic_order": "none"}, "notes_on_the_results": {"notes": ["The valence and conduction bands overlap, by at least 0.08 eV."]}, "run_times": {"this_property": ["HSE06 single point with band energies (28 atoms, 64 k-points, bands at 8 k-points): 3.7 min on 32 vCPUs (Intel Xeon)."]}}